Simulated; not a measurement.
{"formula": "Y3NS3", "space_group": "Pnma", "property": "phonon spectrum", "method": {"name": "harmonic phonons by finite displacements in r²SCAN", "program": "The DFT code for the forces and phonopy 4.13 for the interpolation, with our own scripts for the force constants and sums", "known_error": "In our tests of r²SCAN on insulators without moments, the highest optical frequency at Γ, without any longitudinal shift, was typically 1.3% from the measured one (91 crystals) and the entropy at 298 K 1.2% (62), with nine in ten within about 6 and 4%, but one soft polar mode was 30% too low."}, "notes": ["The force constants are from frozen waves at 8 distinct wavevectors, on a superlattice that is at least 7 Å across.", "The LO–TO splitting is from Born charges and ε∞ found by perturbation theory with r²SCAN.", "The optical frequencies at Γ are without the shift of the longitudinal modes.", "On a superlattice under 10 Å across the displacements may be off by 5% or more, since it has few of the long waves on which they rest.", "The sums over the modes are given whether or not the crystal survives to each temperature, and leave out anharmonicity and thermal expansion.", "An instability between the calculated wavevectors could be missed, as could a weak one to a uniform strain.", "The Debye temperature is that of a Debye spectrum with the same mean frequency, and can lie far from the usual one, which rests on the sound waves.", "The dispersion's lines are in the reciprocal axes of the conventional cell, and run from Γ up to the wave that doubles the primitive cell. A point with * is interpolated, which is least sure for the lowest branches, and can make a real mode imaginary. At ζ = 0 the longitudinal modes have their shift for that direction. On a superlattice under 10 Å across, a low mode with * can be off by half or more, as one was in our test of HfVGe.", "Wavevectors q are in the reciprocal axes of the conventional cell.", "The remaining notes are on the crystal's structure and ground state.", "The gap in r²SCAN is typically 20 to 30% too narrow, by our tests."], "caution": "The crystal's structure or ground state is in some doubt; see the notes after the results.", "values": {"has_imaginary_modes": false, "highest_frequency_cm-1": 624, "optical_frequencies_at_gamma_cm-1": [46, 56, 64, 65, 69, 70, 82, 88, 90, 92, 97, 102, 103, 104, 107, 110, 122, 126, 128, 131, 131, 136, 136, 155, 156, 161, 162, 164, 171, 182, 185, 191, 196, 196, 196, 197, 197, 200, 201, 202, 205, 208, 210, 212, 213, 219, 220, 228, 229, 230, 232, 234, 242, 244, 245, 246, 248, 265, 268, 271, 272, 283, 290, 290, 293, 296, 319, 324, 329, 424, 425, 426, 428, 459, 464, 494, 497, 567, 580, 589, 617], "highest_longitudinal_frequency_at_gamma_cm-1": 624, "frequencies_at_zone_boundary_cm-1": {"q = (1/2, 0, 0)": [31, 31, 42, 42, 63, 63, 68, 68, 74, 74, 89, 89, 96, 96, 98, 98, 107, 107, 114, 114, 131, 131, 132, 132, 136, 136, 154, 154, 156, 156, 166, 166, 177, 177, 194, 194, 197, 197, 198, 198, 201, 201, 208, 208, 209, 209, 219, 219, 225, 225, 233, 233, 233, 233, 239, 239, 245, 245, 249, 249, 261, 261, 279, 279, 288, 288, 297, 297, 316, 316, 330, 330, 424, 424, 427, 427, 478, 478, 501, 501, 580, 580, 602, 602], "q = (0, 0, 1/2)": [38, 38, 41, 41, 56, 56, 59, 59, 75, 75, 89, 89, 90, 90, 99, 99, 107, 107, 122, 122, 131, 131, 136, 136, 141, 141, 145, 145, 162, 162, 174, 174, 184, 184, 194, 194, 197, 197, 198, 198, 202, 202, 208, 208, 209, 209, 216, 216, 220, 220, 225, 225, 233, 233, 239, 239, 245, 245, 248, 248, 266, 266, 279, 279, 290, 290, 294, 294, 312, 312, 331, 331, 425, 425, 427, 427, 460, 460, 504, 504, 579, 579, 620, 620], "q = (1/2, 0, 1/2)": [44, 44, 46, 46, 54, 54, 57, 57, 78, 78, 96, 96, 100, 100, 102, 102, 104, 104, 104, 104, 131, 131, 136, 136, 140, 140, 147, 147, 154, 154, 170, 170, 178, 178, 196, 196, 198, 198, 198, 198, 200, 200, 205, 205, 209, 209, 219, 219, 226, 226, 230, 230, 233, 233, 241, 241, 245, 245, 246, 246, 262, 262, 280, 280, 290, 290, 296, 296, 314, 314, 329, 329, 425, 425, 426, 426, 475, 475, 497, 497, 595, 595, 597, 597], "q = (1/2, 1/2, 0)": [91, 91, 91, 91, 96, 96, 96, 96, 110, 110, 110, 110, 125, 125, 125, 125, 136, 136, 136, 136, 156, 156, 156, 156, 166, 166, 166, 166, 174, 174, 174, 174, 196, 196, 196, 196, 205, 205, 205, 205, 215, 215, 215, 215, 234, 234, 234, 234, 243, 243, 243, 243, 256, 256, 256, 256, 268, 268, 268, 268, 271, 271, 271, 271, 278, 278, 278, 278, 291, 291, 291, 291, 429, 429, 429, 429, 515, 515, 515, 515, 530, 530, 530, 530], "q = (0, 1/2, 1/2)": [92, 92, 96, 96, 98, 98, 100, 100, 107, 107, 110, 110, 117, 117, 123, 123, 131, 131, 140, 140, 153, 153, 158, 158, 162, 162, 164, 164, 178, 178, 187, 187, 187, 187, 200, 200, 202, 202, 206, 206, 214, 214, 223, 223, 233, 233, 236, 236, 241, 241, 241, 241, 253, 253, 261, 261, 264, 264, 266, 266, 270, 270, 272, 272, 274, 274, 281, 281, 289, 289, 294, 294, 426, 426, 431, 431, 509, 509, 520, 520, 530, 530, 531, 531], "q = (1/2, 1/2, 1/2)": [92, 92, 92, 92, 97, 97, 97, 97, 108, 108, 108, 108, 124, 124, 124, 124, 136, 136, 136, 136, 155, 155, 155, 155, 162, 162, 162, 162, 181, 181, 181, 181, 194, 194, 194, 194, 205, 205, 205, 205, 214, 214, 214, 214, 234, 234, 234, 234, 243, 243, 243, 243, 257, 257, 257, 257, 265, 265, 265, 265, 273, 273, 273, 273, 278, 278, 278, 278, 290, 290, 290, 290, 429, 429, 429, 429, 514, 514, 514, 514, 530, 530, 530, 530], "q = (0, 1/2, 0)": [93, 93, 94, 94, 95, 95, 100, 100, 110, 110, 111, 111, 118, 118, 123, 123, 131, 131, 140, 140, 155, 155, 157, 157, 166, 166, 166, 166, 172, 172, 182, 182, 189, 189, 200, 200, 202, 202, 206, 206, 214, 214, 223, 223, 232, 232, 237, 237, 240, 240, 242, 242, 255, 255, 257, 257, 266, 266, 267, 267, 270, 270, 270, 270, 276, 276, 283, 283, 285, 285, 296, 296, 426, 426, 431, 431, 509, 509, 521, 521, 530, 530, 530, 530]}, "dispersion_cm-1": {"(ζ, 0, 0)": {"ζ = 0": [0, 0, 0, 46, 56, 64, 65, 69, 70, 82, 88, 90, 92, 97, 102, 103, 104, 107, 110, 122, 128, 128, 131, 131, 136, 136, 155, 156, 161, 162, 171, 176, 182, 185, 193, 196, 196, 196, 197, 197, 200, 202, 205, 206, 208, 210, 212, 219, 220, 228, 229, 230, 230, 232, 234, 244, 245, 245, 246, 248, 265, 268, 272, 283, 289, 290, 293, 296, 315, 319, 324, 336, 424, 425, 426, 428, 459, 494, 497, 503, 579, 580, 589, 617], "ζ = 1/4*": [16, 22, 37, 42, 58, 62, 66, 67, 70, 85, 87, 92, 92, 94, 100, 104, 104, 109, 111, 120, 127, 129, 131, 131, 136, 136, 153, 156, 157, 166, 168, 168, 175, 184, 193, 195, 197, 197, 197, 197, 200, 203, 205, 208, 208, 210, 219, 220, 223, 224, 228, 232, 233, 234, 235, 244, 245, 245, 247, 248, 263, 265, 275, 282, 288, 290, 295, 297, 315, 318, 326, 334, 424, 425, 426, 428, 465, 489, 499, 502, 580, 580, 593, 612], "ζ = 1/2": [31, 31, 42, 42, 63, 63, 68, 68, 74, 74, 89, 89, 96, 96, 98, 98, 107, 107, 114, 114, 131, 131, 132, 132, 136, 136, 154, 154, 156, 156, 166, 166, 177, 177, 194, 194, 197, 197, 198, 198, 201, 201, 208, 208, 209, 209, 219, 219, 225, 225, 233, 233, 233, 233, 239, 239, 245, 245, 249, 249, 261, 261, 279, 279, 288, 288, 297, 297, 316, 316, 330, 330, 424, 424, 427, 427, 478, 478, 501, 501, 580, 580, 602, 602]}, "(0, ζ, 0)": {"ζ = 0": [0, 0, 0, 46, 56, 64, 65, 69, 70, 82, 88, 90, 92, 97, 102, 103, 104, 107, 110, 122, 126, 128, 131, 131, 136, 136, 155, 156, 161, 162, 164, 171, 182, 185, 191, 196, 196, 197, 197, 200, 201, 202, 202, 205, 210, 212, 213, 219, 220, 225, 228, 229, 230, 232, 242, 244, 245, 246, 248, 265, 268, 271, 272, 283, 290, 290, 293, 295, 296, 319, 324, 329, 424, 426, 428, 459, 464, 494, 497, 507, 567, 580, 589, 617], "ζ = 1/4*": [61, 73, 73, 75, 79, 84, 90, 93, 93, 98, 107, 107, 114, 114, 115, 122, 130, 133, 135, 139, 147, 147, 147, 156, 160, 160, 161, 163, 167, 173, 176, 181, 184, 186, 189, 189, 190, 195, 199, 201, 208, 208, 218, 220, 221, 221, 224, 227, 229, 230, 232, 238, 244, 245, 246, 249, 255, 259, 261, 261, 268, 268, 270, 271, 277, 279, 281, 287, 292, 294, 298, 309, 442, 446, 459, 464, 477, 483, 489, 515, 545, 550, 558, 566], "ζ = 1/2": [93, 93, 94, 94, 95, 95, 100, 100, 110, 110, 111, 111, 118, 118, 123, 123, 131, 131, 140, 140, 155, 155, 157, 157, 166, 166, 166, 166, 172, 172, 182, 182, 189, 189, 200, 200, 202, 202, 206, 206, 214, 214, 223, 223, 232, 232, 237, 237, 240, 240, 242, 242, 255, 255, 257, 257, 266, 266, 267, 267, 270, 270, 270, 270, 276, 276, 283, 283, 285, 285, 296, 296, 426, 426, 431, 431, 509, 509, 521, 521, 530, 530, 530, 530]}, "(0, 0, ζ)": {"ζ = 0": [0, 0, 0, 46, 56, 64, 65, 69, 70, 86, 88, 90, 92, 101, 102, 103, 104, 107, 110, 122, 126, 131, 131, 134, 136, 136, 155, 156, 162, 164, 171, 181, 182, 185, 191, 196, 196, 196, 197, 197, 200, 201, 203, 205, 208, 210, 213, 219, 220, 226, 228, 230, 232, 232, 234, 242, 244, 245, 246, 248, 265, 271, 272, 283, 290, 290, 290, 296, 307, 319, 329, 333, 424, 425, 426, 428, 459, 464, 494, 512, 567, 589, 617, 624], "ζ = 1/4*": [20, 22, 30, 49, 52, 59, 60, 67, 76, 84, 88, 89, 93, 94, 95, 102, 104, 109, 118, 119, 131, 131, 135, 136, 136, 136, 151, 153, 162, 165, 168, 178, 183, 189, 193, 195, 195, 197, 197, 197, 200, 202, 205, 208, 208, 209, 212, 219, 220, 223, 226, 227, 232, 234, 237, 240, 245, 245, 246, 249, 265, 268, 275, 282, 290, 290, 291, 295, 308, 317, 330, 332, 424, 425, 426, 428, 459, 462, 497, 510, 571, 587, 618, 623], "ζ = 1/2": [38, 38, 41, 41, 56, 56, 59, 59, 75, 75, 89, 89, 90, 90, 99, 99, 107, 107, 122, 122, 131, 131, 136, 136, 141, 141, 145, 145, 162, 162, 174, 174, 184, 184, 194, 194, 197, 197, 198, 198, 202, 202, 208, 208, 209, 209, 216, 216, 220, 220, 225, 225, 233, 233, 239, 239, 245, 245, 248, 248, 266, 266, 279, 279, 290, 290, 294, 294, 312, 312, 331, 331, 425, 425, 427, 427, 460, 460, 504, 504, 579, 579, 620, 620]}}, "density_of_states": {"bin_width_cm-1": 40, "percent_of_modes": [0, 5, 14, 13, 13, 17, 15, 8, 0, 0, 2, 4, 4, 3, 2, 0]}, "mean_frequency_cm-1": 232, "mean_frequency_by_element_cm-1": {"Y": 157, "N": 473, "S": 227}, "debye_temperature_of_the_mean_frequency_K": 446, "widest_gap_cm-1": 88, "branch_groups": [{"branches": 72, "range_cm-1": [0, 336], "kinetic_energy_percent": {"S": 49, "Y": 49}}, {"branches": 8, "range_cm-1": [424, 521], "kinetic_energy_percent": {"N": 91}}, {"branches": 4, "range_cm-1": [529, 624], "kinetic_energy_percent": {"N": 93}}], "zero_point_energy_meV_per_atom": 43.2, "vibrational_free_energy_meV_per_atom": {"50 K": 43, "100 K": 40, "200 K": 26, "298 K": 3, "600 K": -111, "1000 K": -320}, "vibrational_entropy_J_per_K_mol_atoms": {"50 K": 2.0, "100 K": 7.8, "200 K": 19.0, "298 K": 27.3, "600 K": 43.6, "1000 K": 56.1}, "isochoric_heat_capacity_J_per_K_mol_atoms": {"50 K": 4.7, "100 K": 12.3, "200 K": 19.5, "298 K": 22.1, "600 K": 24.1, "1000 K": 24.6}, "isochoric_specific_heat_at_298_K_J_per_g_K": 0.41, "mean_on_site_force_constant_N_per_m": {"Y": 158, "N": 193, "S": 106}, "rms_displacement_along_one_axis_at_298_K_Å": {"Y": 0.081, "N": 0.08, "S": 0.088}, "rms_displacement_along_one_axis_at_0_K_Å": {"Y": 0.039, "N": 0.055, "S": 0.051}, "rms_displacement_by_axis_at_298_K_Å": {"Y": {"a": 0.083, "b": 0.075, "c": 0.085}, "N": {"a": 0.084, "b": 0.079, "c": 0.078}, "S": {"a": 0.085, "b": 0.084, "c": 0.096}}}, "structure": {"cell": {"a": 11.947, "b": 3.82, "c": 12.906}, "sites": [["Y", "4c", 0.0486, 0.25, 0.1419], ["Y", "4c", 0.0644, 0.25, 0.6324], ["Y", "4c", 0.2101, 0.25, 0.8589], ["N", "4c", 0.033, 0.25, 0.798], ["S", "4c", 0.0947, 0.25, 0.4033], ["S", "4c", 0.2764, 0.25, 0.1919], ["S", "4c", 0.3673, 0.25, 0.4904]], "relaxed_in": "r²SCAN", "starting_structure": "a calculated one from the Alexandria database"}, "ground_state": {"method": "r²SCAN", "program": "dft", "energy_above_hull_meV_per_atom": 9, "magnetic_order": "none"}, "notes_on_the_results": {"notes": ["The zone's boundary is listed only where a wave doubles the cell. The softest mode there has 72% of its kinetic energy on Y and 25% on S, and moves the atoms mostly along b.", "The remaining notes are on the crystal's structure and ground state.", "Learned potentials relaxed some other structures of this formula and put them higher, and DFT didn't calculate them, so one may still be lower."]}, "run_times": {"this_property": ["r²SCAN single point (28 atoms, 48 k-points): 29 s on 4 vCPUs (AMD EPYC).", "r²SCAN single point, 114 runs: from 16 s (28 atoms, 48 k-points) to 46 s (56 atoms, 24 k-points) on 16 vCPUs, summing to 60 min.", "r²SCAN DFPT permittivity and Born charges with their ground state (28 atoms, 32 k-points, further k-points of its own for the field's response): 60 s on 16 vCPUs (AMD EPYC).", "phonopy, phonon spectrum and thermal properties from given force constants (28 atoms): 5 s on 4 vCPUs (AMD EPYC).", "phonopy, phonon density of states from given force constants (28 atoms): 3 s on 4 vCPUs (AMD EPYC).", "phonopy, phonon dispersion from given force constants (28 atoms): 2 s on 4 vCPUs (AMD EPYC).", "Together these used 16 vCPU-hours."]}}